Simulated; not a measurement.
{"formula": "Y4NiCr3O12", "space_group": "P-1", "property": "Bader charges", "method": {"name": "r²SCAN+U (U = 2.4 eV on Ni and 1 eV on Cr), with Bader's analysis of the density", "program": "our DFT code", "known_error": "In our tests on over 100 crystals, our DFT code's and VASP's mean charges of an element differed by 0.01 e in the median, and by about 0.3 e at most, in perchlorates, where our DFT code's match a calculation with all the electrons."}, "notes": ["Sites are numbered by element in the order of the structure's list, and are given only where an element's atoms differ by 0.05 e or more.", "A Bader charge is not an oxidation state: in a salt it's usually smaller, and in an alloy it also counts how the atoms share the space.", "Our own script averages the atoms' charges, and gives any maximum of the density on a bond between two like atoms of a non-metal or metalloid to those atoms.", "The remaining notes are on the crystal's structure and ground state.", "In our tests on oxides, the gap in r²SCAN with a U missed measured ones by 0.5 eV on average, and was about as often too wide as too narrow.", "r²SCAN+U can choose the wrong magnetic order, or give one to a crystal that really has none."], "values": {"mean_charges_e": {"Y": 2.24, "Ni": 1.32, "Cr": 1.91, "O": -1.34}, "charges_of_unlike_sites_e": {"Cr1": 1.85, "Cr2": 2.05, "Cr3": 1.85, "O1": -1.35, "O2": -1.36, "O3": -1.3, "O4": -1.36, "O5": -1.31, "O6": -1.33}, "mean_basin_volumes_Å3": {"Y": 11.9, "Ni": 8.4, "Cr": 7.2, "O": 11.8}}, "structure": {"cell": {"a": 5.229, "b": 5.537, "c": 7.559, "alpha": 90.14, "beta": 90.08, "gamma": 90.07}, "sites": [["Y", "2i", 0.0172, 0.4274, 0.2495], ["Y", "2i", 0.4836, 0.9336, 0.2505], ["Ni", "1a", 0, 0, 0], ["Cr", "1b", 0, 0, 0.5], ["Cr", "1e", 0.5, 0.5, 0], ["Cr", "1h", 0.5, 0.5, 0.5], ["O", "2i", 0.1075, 0.9632, 0.7473], ["O", "2i", 0.1931, 0.6969, 0.4441], ["O", "2i", 0.203, 0.6828, 0.051], ["O", "2i", 0.3079, 0.1982, 0.4455], ["O", "2i", 0.3217, 0.208, 0.0539], ["O", "2i", 0.3934, 0.4626, 0.7511]], "relaxed_in": "r²SCAN+U (U = 2.4 eV on Ni and 1 eV on Cr)", "starting_structure": "a guess, made by putting other elements into another crystal's structure, and relaxing or resizing it with learned potentials"}, "ground_state": {"method": "r²SCAN+U", "program": "our DFT code", "energy_above_hull_meV_per_atom": 4, "magnetic_order": "ferrimagnetic"}, "run_times": {"this_property": ["Our DFT code, r²SCAN+U single point with Bader charges (20 atoms, 196 k-points, spin-polarised): 82 s on 16 vCPUs (AMD EPYC)."]}}